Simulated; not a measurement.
{"formula": "Mn2NiGaC", "space_group": "P4/mmm", "property": "electric field gradients and quadrupole couplings", "method": {"name": "r²SCAN", "program": "our DFT code", "known_error": "In our tests on 74 crystals, none a known magnet or with a U, 83 quadrupole couplings lay typically 10% from the measured ones, but small ones can be far off, and in four salts with nearly degenerate d orbitals Fe's Mössbauer splittings were mostly 1.6 to 3 times too large."}, "notes": ["The gradients are for atoms at rest. Vzz is the tensor's principal value of largest size. A coupling is the size of eQVzz/h, for the isotope's tabulated quadrupole moment Q (Stone, IAEA, INDC(NDS)-0833, 2021).", "The gradient at Ni is less sure than the known error says. In our repeats of gradients over 0.3 × 10²¹ V/m² that passed our other checks, our DFT code's and VASP's sizes differed by over a quarter at 17 of 48 sites of Ni and 12 of 44 of Ir, against 4% of all others.", "The remaining notes are on the crystal's structure and ground state.", "r²SCAN can give a metal moments that are too large, or that the real one lacks, and can choose the wrong order."], "caution": "Some of these results are doubtful; see the notes after them.", "structure": {"cell": {"a": 3.927, "c": 3.778}, "sites": [["Mn", "2e", 0, 0.5, 0.5], ["Ni", "1a", 0, 0, 0], ["Ga", "1c", 0.5, 0.5, 0], ["C", "1b", 0, 0, 0.5]], "relaxed_in": "r²SCAN", "starting_structure": "a calculated one from the Alexandria database"}, "values": {"sites": {"Mn": {"Vzz_1e21_V_per_m2": -10.8, "asymmetry": 0.19, "isotope": "55Mn", "quadrupole_coupling_size_MHz": 86.5, "highest_NQR_line_MHz": 25.7}, "Ni": {"Vzz_1e21_V_per_m2": 3.01, "asymmetry": 0.0, "isotope": "61Ni", "quadrupole_coupling_size_MHz": 11.8, "highest_NQR_line_MHz": 5.9}, "Ga": {"Vzz_1e21_V_per_m2": 4.23, "asymmetry": 0.66, "Vzz_axis": "at right angles to c (towards a neighbouring Ni)", "isotope": "69Ga", "quadrupole_coupling_size_MHz": 17.5, "highest_NQR_line_MHz": 9.38}, "C": {"Vzz_1e21_V_per_m2": 0.6, "asymmetry": 0.0}}}, "ground_state": {"method": "r²SCAN", "program": "our DFT code", "energy_above_hull_meV_per_atom": 114, "magnetic_order": "antiferromagnetic"}, "notes_on_the_results": {"notes": ["By Löwdin's projections, Ga's p orbital along the axis of Vzz holds 0.85 electrons, and the two across it 0.93 each on average. These counts move charge from anions to cations, so they compare only between sites with like neighbours, and to about 0.03 electron. In our tests an imbalance of under 0.2 electron followed the gradient poorly.", "At Mn, Ni and C, a coarser mesh of k-points may change the gradient by up to a quarter, or by 0.04 × 10²¹ V/m² where it is small.", "The gradients are those of the magnetic state, whose order, uneven filling of the orbitals or slight distortion can give a site a gradient or an asymmetry that the structure's symmetry forbids. Where it makes a site's atoms differ, the largest is given. Vzz runs from −1.85 to +3.01 at Ni and from +0.58 to +0.60 at C. An NQR line leaves out the hyperfine field of that order, which would split it."]}, "run_times": {"this_property": ["Our DFT code, r²SCAN single point with electric field gradients, 2 runs (20 atoms, spin-polarised): 27 s (768 k-points) and 47 s (8×8×8 k-mesh) on 16 vCPUs.", "Our DFT code, r²SCAN single point (20 atoms, 500 k-points, spin-polarised): 25 s on 16 vCPUs (AMD EPYC).", "Together these used 26 vCPU-minutes."]}}